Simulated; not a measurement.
{"formula": "PuRe2SiC", "space_group": "Cmcm", "property": "orbital make-up of the electronic states", "method": {"name": "r²SCAN, with Löwdin's projections of the states", "program": "our DFT code", "known_error": "In our tests on 61 crystals, our DFT code and VASP agreed within 0.05 eV on a centre and 1 point on a share nine times in ten, but another choice of orbitals often changes a share by 10 to 60% of itself, and typically moves a centre by 0.1 eV, or by 0.3 for an early metal's d and 0.7 for a metal's p."}, "notes": ["Our DFT code projects the states on free atoms' orbitals, made orthogonal by Löwdin's method, and our own script averages over energy, so counts and shares are approximate.", "A shell's centre is the mean energy of the middle 80% of its filled states, over all its element's atoms, and its marks are the means around their 10% and 90% points. Its count includes its share of the bonds, so a formally empty shell has one too.", "Energies are from the Fermi level, and states are counted down to −12 eV, or −17 for Pu 6d, Si 3p and C 2p. A shell may have gaps between its marks, so its centre is a mean and needn't be a level. Weight in a distant band can pull a mark far out, and the centre too.", "In reality the 5f states of Pu are much changed by spin–orbit coupling and by correlation, which are left out, so their figures are only a rough guide.", "Densities of states are of both spins, and are converged to about 5%, except beside narrow peaks and in dips. Those at the Fermi level are averaged over about 0.1 eV, so beside a steep edge they take in its tail.", "The rest of the states lies in shells that aren't named, such as most elements' outer s, or in no orbital, as between the atoms. Most metals' empty p shells aren't projected on, so their neighbours' counts and shares take in part of that weight.", "The d shell of Pu is wide enough to take in part of the neighbours' states, so its weight in the filled states and at the Fermi level can be too high.", "These states are calculated without spin–orbit coupling, which would split Re 5d.", "The remaining notes are on the crystal's structure and ground state.", "A partly filled 5f shell has several states in r²SCAN, and a calculation can end in one that is up to 0.1 eV per atom above the lowest, with another gap and another ranking of the magnetic orders. In our tests, r²SCAN's volumes for metals with moments on plutonium ran from 6% too small to 10% too large.", "The ground state's moments on plutonium are the spins alone, without the orbital moments that spin–orbit coupling brings. The real moments on plutonium, and their order, may be quite different, and in many such metals they vanish.", "DFT can miss strong correlation in the 5f bands of plutonium, so the real states at the Fermi level may be quite different.", "r²SCAN can give a metal moments that are too large, or that the real one lacks, and can choose the wrong order."], "structure": {"cell": {"a": 3.939, "b": 10.873, "c": 7.335}, "sites": [["Pu", "4c", 0, 0.459, 0.25], ["Re", "8f", 0, 0.175, 0.0595], ["Si", "4c", 0, 0.7344, 0.25], ["C", "4a", 0, 0, 0]], "relaxed_in": "r²SCAN", "starting_structure": "a calculated one from the Alexandria database"}, "values": {"filled_shells": {"Pu 6d": {"electrons_per_atom": 2.4, "centre_eV": null, "lower_mark_eV": null, "upper_mark_eV": -0.7}, "Pu 5f": {"electrons_per_atom": 5.3, "centre_eV": -1.11, "lower_mark_eV": -2.2, "upper_mark_eV": -0.3}, "Re 5d": {"electrons_per_atom": 5.9, "centre_eV": -3.43, "lower_mark_eV": -6.5, "upper_mark_eV": -0.8}, "Si 3p": {"electrons_per_atom": 2.8, "centre_eV": -4.23, "lower_mark_eV": -6.4, "upper_mark_eV": -1.4}, "C 2p": {"electrons_per_atom": 3.1, "centre_eV": -4.05, "lower_mark_eV": -5.8, "upper_mark_eV": -1.7}}, "states_at_the_fermi_level_per_eV_per_atom": 0.62, "mean_states_per_eV_per_atom_in_ranges_from_the_fermi_level": {"−1.5 to 0 eV": 0.96, "−0.3 to 0 eV": 0.82, "0 to 0.3 eV": 0.7, "0 to 1.5 eV": 0.73}, "shares_at_the_fermi_level_percent": {"Re 5d": 40, "Pu 5f": 36, "Pu 6d": 12, "Si 3p": 4, "C 2p": 3, "the rest": 4}, "states_at_the_fermi_level_per_eV_per_atom_of_its_element": {"Pu 6d": 0.37, "Pu 5f": 1.12, "Re 5d": 0.62, "Si 3p": 0.14, "C 2p": 0.11}}, "ground_state": {"method": "r²SCAN", "program": "our DFT code", "energy_above_hull_meV_per_atom": 0, "magnetic_order": "antiferromagnetic"}, "notes_on_the_results": {"notes": ["Part of Pu 6d lies far down, among the s bands, which pull its lower mark down to −10.4 eV, and can pull its centre too, which comes out at −3.82 eV, so neither is given as a value.", "Within 1.5 eV of the Fermi level the density of states, per eV and atom and averaged over about 0.1 eV, is highest (1.59) at −1.45 eV. It stays above half of that from −1.88 to −1.12 eV, which reaches beyond those 1.5 eV. Within 1.5 eV of the Fermi level it is lowest (0.35) at +1.30 eV."]}, "run_times": {"this_property": ["Our DFT code, r²SCAN single point with density of states (10 atoms, 500 k-points, 2,916-point k-mesh for the density of states, spin-polarised): 3.1 min on 16 vCPUs (Intel Xeon)."]}}